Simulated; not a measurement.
{"formula": "AgZn3InS5", "space_group": "P1", "property": "point defect", "of": {"defect": "Sn on In's site", "site": ["In", "1a", 0.9962, 0.603, 0.803]}, "method": {"name": "HSE06 supercell at one k-point, with the atoms held where r²SCAN left them after a search in PBEsol, and corrected for its size", "program": "VASP 6.6.1, with our DFT code for the band gap and the permittivities, and pydefect 0.10.1 for the correction", "known_error": "Twenty donors' levels were 0.13 eV from measured ones on average, but the eight deeper than 0.1 eV were 0.3 off and the worst 1.2."}, "notes": ["Charges from +1 to −1 were calculated, in a supercell of 80 atoms whose images lie 12.2 Å apart. There, at one mean-value k-point, away from Γ, VASP relaxed twelve defect structures with PBEsol, and then, with r²SCAN, the best at each charge that the defect held. A relaxation stops, often at its first step in the second functional, once it is predicted to gain under 4 meV more in the first or 8 meV in the second, and that gain is counted. One that runs out of steps may have up to 50 meV left. The size correction (after Kumagai and Oba) uses a static permittivity of 8.7 to 9.1 by axis. Of two sites it is on the one that is lowest at a charge of +1, by 0.12 eV in PBEsol. Its other charges were started only there, and on another site its levels may differ.", "Only the nearest neighbours are listed, so longer bonds may be left out.", "The remaining notes are on the crystal's structure and ground state.", "r²SCAN puts Cu's and Ag's filled d levels too high, so such a compound's gap is typically 0.6 to 1.1 eV too narrow, and can close."], "caution": "Some of these results are doubtful; see the notes after them.", "values": {"host_band_gap_eV": 2.41, "stable_charges": null, "transition_levels": [{"charges": "+1/-1", "above_valence_band_eV": null, "below_conduction_band_eV": null}]}, "structure": {"cell": {"a": 6.433, "b": 6.788, "c": 10.397, "alpha": 70.84, "beta": 89.95, "gamma": 89.91}, "sites": [["Ag", "1a", 0, 0, 0], ["Ag", "1a", 0.498, 0.5224, 0.6046], ["Zn", "1a", 0.0013, 0.1942, 0.5921], ["Zn", "1a", 0.4951, 0.9396, 0.7926], ["Zn", "1a", 0.4966, 0.3366, 0.0077], ["Zn", "1a", 0.496, 0.1272, 0.4069], ["Zn", "1a", 0.9893, 0.3921, 0.2111], ["Zn", "1a", 0.9945, 0.8012, 0.4052], ["In", "1a", 0.4966, 0.7371, 0.1987], ["In", "1a", 0.9962, 0.603, 0.803], ["S", "1a", 0.3585, 0.8151, 0.3969], ["S", "1a", 0.3602, 0.1768, 0.5982], ["S", "1a", 0.3605, 0.3867, 0.2072], ["S", "1a", 0.3802, 0.6019, 0.8181], ["S", "1a", 0.3932, 0.0177, 0.9891], ["S", "1a", 0.8579, 0.9498, 0.785], ["S", "1a", 0.8591, 0.3456, 0.0143], ["S", "1a", 0.8622, 0.1266, 0.4004], ["S", "1a", 0.8807, 0.7168, 0.2165], ["S", "1a", 0.8926, 0.5239, 0.596]], "relaxed_in": "r²SCAN", "starting_structure": "a calculated one from the Materials Project"}, "ground_state": {"method": "r²SCAN", "program": "our DFT code", "energy_above_hull_meV_per_atom": 15, "magnetic_order": "none"}, "notes_on_the_results": {"notes": ["VASP then ran HSE06 on four of the defect's structures and on the perfect cell, with the atoms held. Those are the states that were stable in r²SCAN or might become so, and the hybrid hasn't tested any other charge. The valence-band top is the perfect cell's highest level, moved by r²SCAN's step from its k-point to the true top, and the gap of 2.4 eV is HSE06's by our DFT code.", "As the Fermi level rises through the gap, the defect's charge seems to go from +1 to −1. (+1/−1) isn't settled: at a charge of 0, the study in r²SCAN, with self-interaction taken out, traps its electron, and the hybrid binds it less than that study does, and by under 0.6 eV if at all, on a structure from that study. Whatever that state's energy, the charges +1 and −1 cross 1.90 eV above the valence-band top and 0.50 eV below the conduction-band bottom, so the donor level is at least that deep. The charge of −1 may not be stable at all, since the state at a charge of 0 may lie lower.", "Counting from the valence-band top, the study from r²SCAN's energies, in the same gap, has (+1/0) at 1.55 eV; (0/−1) unsettled at 2.04 eV. That study's energy at a charge of 0 isn't plain r²SCAN's, whose self-interaction tends to spread a carrier. The trapped electron's energy is taken from its orbital, as calculated in the same structure without that carrier. Not all of that study's levels are settled.", "At a charge of +1, it has 4 S at 2.42 Å, where In had 4 S at 2.47 Å. At a charge of −1, it has 4 S at 2.62 to 3.07 Å, where In had 4 S at 2.47 Å, and lies 0.3 Å off the site, and one S atom has moved 0.9 Å away from the defect's site.", "With self-interaction taken out, the study in r²SCAN traps an electron 0.85 eV from the conduction-band bottom, at a charge of 0. Methods can differ by half an eV or more on such a carrier, even on one structure.", "These further numbers aren't settled. A state at a charge of 0 isn't counted, since a carrier is bound less than in r²SCAN with its self-interaction taken out. If it is counted, then by HSE06's own states, at +1, 0 and −1, the metastable (+1/0) lies 0.47 eV below the conduction-band bottom.", "HSE06 often makes so wide a gap too narrow, by a few tenths of an eV or, in the widest, by over 2 eV, so levels may lie further from one edge or both than is given, and one just inside the true gap may be missed."]}, "run_times": {"this_property": ["Our DFT code, r²SCAN single point (20 atoms, 24 k-points): 15 s on 4 vCPUs (AMD EPYC).", "Our DFT code, HSE06 single point (20 atoms, 24 k-points): 79 s on 32 vCPUs (AMD EPYC).", "Our DFT code, r²SCAN single point with band energies (20 atoms, 54 k-points, bands at 4 k-points): 31 s on 4 vCPUs (AMD EPYC).", "Our DFT code, r²SCAN DFPT Γ-point phonons, permittivity and Born charges with their ground state (20 atoms, 36 k-points, further k-points of its own for the field's response): 11 s on one H100 GPU.", "pydefect, finite-size charge corrections, 18 runs: 2 to 3 s each on 4 vCPUs (AMD EPYC), summing to 37 s.", "Its runs, timed or not, include those on the perfect crystal, and the semilocal search for the defect's structures."]}}